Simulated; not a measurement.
{"step": "Ge• + NH₃ → Ge–NH₂ + H", "site": "a dangling bond on Ge, backed by three Ge", "place": "0.7 Å into the Ge from interface 1, the upper (001) face of Ge under Al₂O₃", "stack": "Al₂O₃ on Ge(001)", "series": ["a molecule that passivates one dangling bond and frees an H atom (at H104, a dangling bond on Ge, backed by three Ge) in a stack of Al₂O₃ on Ge(001), by the molecule", "the step X• + NH₃ → X–NH₂ + H (X is the site's own atom), at the dangling bonds in a stack of Al₂O₃ on Ge(001)"], "model": "The clean cell has 242 atoms and is 11.4 × 11.4 Å in the plane. It repeats 17 Å of Ge and 13 Å of amorphous Al₂O₃, with no vacuum. The cell is a periodic stack of 17 Å of Ge(001), at its own r²SCAN lattice in the plane, and 13 Å of amorphous Al₂O₃, of about 3.1 g/cm³. The channel's two faces have 25 Ge–O and 4 Ge–H bonds, and 2 Ge–Ge between their own atoms. The film has just enough oxygen to close every shell. The learned potentials NEP89 and PET-MAD melted the film and cooled it over about 140 ps, with restraints that kept the faces' chosen bonds, the layers and a small dipole, and kept it from crystallising. It was chosen from several such quenches for a clean gap and a weak field in the channel, in r²SCAN. r²SCAN made and undid 12 defects in it, to let it settle, and relaxed its atoms and its period. A real interface has many local structures, and this is only one model. ", "method": "Plane-wave PAW DFT in our DFT code, with waves that fade out about a cutoff of 510 eV and end at 561, the one k-point (¼, ¼, ¼) and 0.01 eV of Gaussian smearing. A model of springs sketched routes for this step, with its possible partners and the sides from which they meet. A learned potential followed those, and proposed 4 routes. The meta-GGA r²SCAN took a single point at each one's top, and relaxed the ends of each, with all atoms free in a fixed lattice. It ran a climbing-image nudged elastic band of five inner images on 2 of them, and the one with about the lowest top is given, with a preference for the named bonds and for low ends. The values in the screened hybrid HSE06, the double range-separated hybrid HISS, the long-range corrected hybrid LC-ωPBE, r²SCAN+rVV10 and the GGA RPBE are single points on r²SCAN's structures. The periodic images of each stage's fitted dipole are removed by this study's own model of layered dielectrics. Every functional's start, top and end were solved with a search for lower electronic states. This is one step at one site of one model, and another mechanism can be lower. The energies have no vibrations, tunnelling or temperature.", "known_errors": "Against 10 measured activation energies of H₂'s reaction with dangling bonds and of the H's loss, with zero-point terms, HSE06 was 0.35 eV off on average (16% of their size). That missed our marks, but beat predicting no change between like cases. The others' mean misses were: HISS 0.36 eV (17%), r²SCAN 0.39 eV (18%). At the Si and Ge of a channel, its barriers counted from H₂ in the gas were on average 0.33 eV too low (21%), and its energies to free an H atom 0.48 eV too high (18%). Some of the measured barriers count from H₂ dissolved in the oxide, which could move that first error by 0.1 eV (6%) either way. Those are all in Si, SiGe, SiC or SiO₂, and no other material's, passivant's or step's energy was checked. In 162 cases drawn at random, a wider search from another seed found a top over 0.1 eV lower in r²SCAN for 11, by up to 1.05 eV (65% of its barrier). In 124 cases, VASP's r²SCAN barrier on the same structures differed by 0.01 eV on average (0.9%).", "notes": ["In r²SCAN the step between the relaxed ends differs from its name, as Ge93–N243 is bonded at both ends.", "In r²SCAN the H that is given off ends bonded to O206, and not as a free atom.", "The hybrids' values are single points on r²SCAN's path.", "In HSE06, HISS, LC-ωPBE, r²SCAN, r²SCAN+rVV10 and RPBE throughout the step a carrier stays in the stack's own bands, or on atoms further from the site, so the reacting atoms have another charge than the cell's, and the energies have no correction."], "conventions": "The reaction energy is the end's less the start's. Each is this route's own local minimum, with the reactants or the products side by side, and their lowest form can lie well under it. Atoms keep their numbers in the clean stack, but for added ones and the site's own H, which follow those, and z runs across the layers. Each near atom is given in one periodic image, so a bond may cross the cell's edge. An IAO charge is an atom's charge in our DFT code's intrinsic atomic orbitals.", "bonds_in_r²SCAN": {"broken": ["N243–H246"], "formed": ["Al160–O234", "Al169–N243", "O206–H246"]}, "barrier_eV": {"HSE06": 1.31, "HISS": 1.38, "LC-ωPBE": 1.17, "r²SCAN": 1.3, "r²SCAN+rVV10": 1.28, "RPBE": 1.17}, "reverse_barrier_eV": {"HSE06": 1.68, "HISS": 1.7, "LC-ωPBE": 1.6, "r²SCAN": 1.67, "r²SCAN+rVV10": 1.67, "RPBE": 1.65}, "reaction_energy_eV": {"HSE06": -0.37, "HISS": -0.33, "LC-ωPBE": -0.43, "r²SCAN": -0.37, "r²SCAN+rVV10": -0.39, "RPBE": -0.48}, "agreement_of_the_functionals": {"spread_of_the_barrier": "0.21 eV, or 16% of HSE06's barrier", "all_give_the_reaction_energy_one_sign": true}, "paths": {"r²SCAN": {"distance_along_it_angstrom": [0.0, 1.21, 2.52, 3.56, 4.87, 5.98, 7.17], "uncorrected_energy_eV": [0.0, 0.9, 1.3, 1.14, 0.48, -0.03, -0.37], "lengths_angstrom": {"Al160–O234": [2.37, 2.07, 1.99, 1.97, 1.96, 1.93, 1.95], "Al169–N243": [2.92, 2.7, 2.38, 2.16, 2.13, 2.08, 2.05], "O206–H246": [4.87, 4.13, 3.35, 2.4, 1.19, 1.02, 1.02], "N243–H246": [1.01, 1.28, 2.38, 3.16, 3.98, 4.1, 3.91]}}}, "hydrogen's_vibrations_in_r²SCAN": {"moving_atoms_with_all_others_held": ["H246"], "harmonic_modes_per_cm": {"start": [998, 1054, 3396], "top": [119, 1097, 3571], "end": [988, 1327, 2582]}, "note": "The top's unstable mode needs atoms that are held here, so it isn't among these, and the top's zero-point term keeps a mode too many.", "zero_point_energy_to_add_eV": {"barrier": {"H": -0.041, "D": -0.029}, "reverse_barrier": {"H": -0.007, "D": -0.005}, "reaction_energy": {"H": -0.034, "D": -0.024}}}, "rates": {"about": "Estimates as (kT/h) exp(−barrier/kT), with any zero-point term above, and with no entropy or tunnelling. They are for atoms that already lie as at that end, so the supply of a reactant isn't in them. A barrier under 0.15 eV has none, nor has a path with no top between its ends, or an end that is held or that lies over a dip. The isotope ratio is from the harmonic partition functions of the modes above. An error of 0.1 eV is a factor of 18 at 125 °C, and of 6 at 400 °C.", "forward at 125 °C": {"log10_per_second": {"HSE06": -3.1, "HISS": -4.0, "LC-ωPBE": -1.4, "r²SCAN": -3.0, "r²SCAN+rVV10": -2.8, "RPBE": -1.4}, "spread_in_decades": 2.6, "rate_over_that_with_D_for_every_moving_H": 1.1}, "forward at 400 °C": {"log10_per_second": {"HSE06": 3.6, "HISS": 3.1, "LC-ωPBE": 4.7, "r²SCAN": 3.7, "r²SCAN+rVV10": 3.9, "RPBE": 4.7}, "spread_in_decades": 1.6, "rate_over_that_with_D_for_every_moving_H": 1.0}, "reverse at 125 °C": {"log10_per_second": {"HSE06": -8.3, "HISS": -8.5, "LC-ωPBE": -7.2, "r²SCAN": -8.1, "r²SCAN+rVV10": -8.1, "RPBE": -7.9}, "spread_in_decades": 1.3, "rate_over_that_with_D_for_every_moving_H": 0.8}, "reverse at 400 °C": {"log10_per_second": {"HSE06": 0.6, "HISS": 0.5, "LC-ωPBE": 1.2, "r²SCAN": 0.7, "r²SCAN+rVV10": 0.7, "RPBE": 0.8}, "spread_in_decades": 0.7, "rate_over_that_with_D_for_every_moving_H": 0.8}}, "electrons_in_HSE06": {"gap of Ge, eV": 0.67, "start": {"iao_charges": {"N243": -0.69, "H244": 0.32, "H245": 0.34, "H246": 0.32, "Ge93": 0.3}, "hirshfeld_spins": {"Ge94": 0.05, "Ge92": 0.04, "Ge71": 0.04, "Ge65": 0.03}}, "top": {"iao_charges": {"N243": -0.81, "H244": 0.29, "H245": 0.32, "H246": 0.41, "Ge93": 0.35}, "hirshfeld_spins": {"Ge92": 0.1, "Ge84": 0.07, "Ge83": 0.06, "O99": 0.04}}, "end": {"iao_charges": {"N243": -0.78, "H244": 0.33, "H245": 0.28, "H246": 0.38, "Ge93": 0.34}, "hirshfeld_spins": {"Ge93": 0.09, "Ge94": 0.07, "Ge85": 0.06, "Ge71": 0.04}}}, "ends_in_r²SCAN": {"start": [{"atom": "N243", "bonds_angstrom": {"H246": 1.014, "H244": 1.047, "H245": 1.101, "Ge93": 1.919}, "bond_angles_degrees": [104.1, 105.8, 108.2, 111.8, 112.9, 113.3]}, {"atom": "H244", "bonds_angstrom": {"N243": 1.047}}, {"atom": "H245", "bonds_angstrom": {"N243": 1.101}}, {"atom": "H246", "bonds_angstrom": {"N243": 1.014}}, {"atom": "Ge93", "bonds_angstrom": {"N243": 1.919, "Ge82": 2.392, "Ge87": 2.409, "Ge94": 2.525}, "bond_angles_degrees": [94.9, 107.4, 107.8, 112.9, 113.3, 118.1]}], "end": [{"atom": "N243", "bonds_angstrom": {"H245": 1.017, "H244": 1.052, "Ge93": 1.945, "Al169": 2.054}, "bond_angles_degrees": [98.9, 101.4, 107.2, 107.5, 111.1, 128.1]}, {"atom": "H244", "bonds_angstrom": {"N243": 1.052}}, {"atom": "H245", "bonds_angstrom": {"N243": 1.017}}, {"atom": "H246", "bonds_angstrom": {"O206": 1.02}}, {"atom": "Ge93", "bonds_angstrom": {"N243": 1.945, "Ge87": 2.423, "Ge82": 2.428, "Ge94": 2.622}, "bond_angles_degrees": [95.1, 95.9, 105.8, 109.1, 119.0, 125.1]}]}, "near_atoms_in_r²SCAN_angstrom": {"start": {"H246": [1.04, 1.05, -0.43], "O103": [0.13, -1.02, 0.3], "Al169": [1.32, -1.04, 1.53], "Ge92": [-0.62, -1.76, -1.09], "N243": [1.99, 1.25, -0.14], "H245": [2.05, 1.9, 0.75], "Ge83": [-1.66, 0.1, -2.34], "O208": [1.12, 0.27, 2.71], "H244": [2.45, 0.35, 0.13], "O100": [-2.89, 0.84, 0.84], "O206": [-2.0, -1.84, 2.04], "O97": [-1.51, 3.16, -0.15], "O234": [2.98, -0.96, 0.92], "O99": [-1.92, -3.04, -0.39], "Al168": [-2.89, -0.35, 2.16], "Ge93": [3.08, 1.91, -1.58], "O186": [-1.94, 0.59, 3.48], "Ge82": [1.26, 2.94, -2.75], "Ge90": [-0.23, 4.11, -1.18], "O189": [2.51, 2.46, 1.99], "Al147": [2.72, 1.1, 3.01], "Al133": [-2.33, -3.37, 1.36], "Al156": [3.28, -2.72, 1.29], "Ge87": [4.01, 0.02, -2.73], "O101": [0.3, 4.8, 0.39], "O194": [4.41, 0.51, 2.82], "O131": [3.07, 4.35, 0.17], "Al160": [5.17, -0.72, 1.79], "O107": [-5.66, -0.5, 0.14], "Al153": [3.76, 3.66, 1.76], "Ge94": [4.65, 3.76, -0.86]}, "top, those over 0.1 Å from the start": {"H246": [0.0, 0.0, 0.0], "O103": [0.16, -0.93, 0.24], "Al169": [1.58, -0.79, 1.39], "Ge92": [-0.7, -1.88, -1.2], "N243": [2.07, 1.17, 0.13], "H245": [1.81, 2.01, 0.67], "H244": [2.9, 0.85, 0.62], "O206": [-2.05, -1.79, 1.96], "O234": [3.26, -1.01, 0.93], "Ge93": [2.97, 1.76, -1.41], "Ge82": [1.24, 2.84, -2.66], "O189": [2.4, 2.73, 2.25], "Al147": [2.69, 1.3, 3.1], "O194": [4.35, 0.6, 2.79], "Al160": [5.04, -0.74, 1.77], "O107": [-5.54, -0.61, 0.16], "Ge94": [4.56, 3.67, -0.85]}, "end, those over 0.1 Å from the start": {"H246": [-1.18, -1.49, 1.38], "O103": [0.02, -1.29, 0.45], "Al169": [1.53, -0.69, 1.24], "N243": [1.53, 1.01, 0.08], "H245": [0.62, 1.16, -0.35], "H244": [1.65, 1.75, 0.81], "O206": [-2.06, -1.73, 1.84], "O234": [3.27, -0.91, 0.89], "Al168": [-3.04, -0.19, 2.17], "Ge93": [2.88, 1.59, -1.18], "Ge82": [1.33, 2.8, -2.61], "Al133": [-2.4, -3.42, 1.26], "Ge87": [3.95, -0.05, -2.61], "Al160": [5.03, -0.72, 1.71], "O107": [-5.48, -0.65, 0.14], "Ge94": [4.52, 3.61, -0.81]}}, "other_routes_in_r²SCAN": ["Its top lies 1.31 eV over the given one's."], "run_times": ["r²SCAN relaxation in our DFT code (242 atoms): 102 s on 16 vCPUs (AMD EPYC).", "r²SCAN single point with a search for lower states in our DFT code, 2 runs (241 to 242 atoms): 150 to 278 s each on 16 vCPUs (AMD EPYC).", "sketches of the reaction's routes from a model of springs: 4 s on 2 vCPUs (AMD EPYC).", "searches for saddles and their ends with a learned potential, and not DFT (245 atoms): 90 s on one shared H100.", "r²SCAN single point in our DFT code, 4 runs (245 atoms): 158 to 249 s each on 16 vCPUs (AMD EPYC, Intel Xeon, Intel Xeon 6975P-C).", "r²SCAN relaxation of a reaction's end in our DFT code, 10 runs (241 to 245 atoms): 286 to 651 s each on 16 vCPUs (AMD EPYC, Intel Xeon, Intel Xeon 6975P-C).", "r²SCAN elastic band in our DFT code, 2 runs (245 atoms): 106 to 176 s each on one H100.", "r²SCAN relaxation of a reaction's end in our DFT code (245 atoms): 14 s on one H100.", "r²SCAN single point with a search for lower states in our DFT code, 3 runs (245 atoms): 15 to 19 s each on one H100.", "HSE06 single point with a search for lower states in our DFT code, 5 runs (241 to 245 atoms): 47 to 56 s each on one H100.", "HISS single point with a search for lower states in our DFT code, 5 runs (241 to 245 atoms): 59 to 77 s each on one H100.", "RPBE single point with a search for lower states in our DFT code, 3 runs (245 atoms): 14 to 15 s each on one H100.", "RPBE single point with a search for lower states in our DFT code, 2 runs (241 to 242 atoms): 232 to 385 s each on 16 vCPUs (Intel Xeon).", "r²SCAN+rVV10 single point with a search for lower states in our DFT code, 3 runs (245 atoms): 18 s each on one H100.", "r²SCAN+rVV10 single point with a search for lower states in our DFT code, 2 runs (241 to 242 atoms): 265 to 291 s each on 16 vCPUs (AMD EPYC, Intel Xeon).", "LC-ωPBE single point with a search for lower states in our DFT code, 5 runs (241 to 245 atoms): 101 to 277 s each on one H100.", "r²SCAN displacements of hydrogen in our DFT code, 3 runs (245 atoms): 497 to 605 s each on 16 vCPUs (AMD EPYC)."]}